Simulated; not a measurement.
{"formula": "K2Fe(CO3)(PO4)", "space_group": "P2_1/m", "property": "magnetic ground state among collinear orders", "method": {"name": "r²SCAN+U (U = 2.5 eV on Fe)", "program": "dft", "known_error": "On oxides and halides with a U in our tests, it told rightly whether a magnet has a net moment or is an antiferromagnet in 158 of 184, missed measured ordered moments by 0.3 μB on average, and gave an order to 10 of 11 that really have none. Its competing phases and elements may have used any of our builds. Put on one zero, their energies agreed within 0.13 meV per atom in nine of ten, but about one magnetic run in fifty ended in another state."}, "notes": ["The moments are spins alone, and a site's is that within a sphere whose radius is about 0.4 of its atom's shortest bond.", "A label such as O1 counts that element's sites, in the structure's order.", "In our tests on oxides, the gap in r²SCAN with a U missed measured ones by 0.5 eV on average, and was about as often too wide as too narrow."], "caution": "Some of these results are doubtful; see the notes after them.", "structure": {"cell": {"a": 5.493, "b": 6.719, "c": 9.688, "beta": 88.65}, "sites": [["K", "4f", 0.2538, 0.0262, 0.2346], ["Fe", "2e", 0.217, 0.25, 0.6342], ["C", "2e", 0.2594, 0.25, 0.8903], ["P", "2e", 0.7251, 0.25, 0.4359], ["O", "2e", 0.0489, 0.25, 0.8319], ["O", "2e", 0.2905, 0.25, 0.0164], ["O", "2e", 0.44, 0.25, 0.7987], ["O", "2e", 0.4486, 0.25, 0.4768], ["O", "2e", 0.8775, 0.25, 0.568], ["O", "4f", 0.2185, 0.562, 0.6495]], "relaxed_in": "r²SCAN+U (U = 2.5 eV on Fe)", "starting_structure": "a calculated one from the Materials Project"}, "values": {"magnetic_order": "antiferromagnetic", "kind_of_order_is_decided_in_this_method": true, "net_moment_μB_per_formula_unit": 0.0, "site_moments_μB": {"Fe": [3.98, -3.98], "O1": [0.08, -0.08], "O3": [0.09, -0.09], "O4": [0.08, -0.08], "O5": [0.07, -0.07], "O6": [0.05, -0.05]}, "list_of_orders": [{"order": "the ground state's order (spins opposed in half of the Fe–Fe pairs at 4.90 Å, half at 5.23 Å, all at 5.49 Å and half at 8.15 Å)", "energy_meV_per_magnetic_atom": -9.5}, {"order": "spins opposed in half of the Fe–Fe pairs at 4.90 Å, half at 5.23 Å, none at 5.49 Å and half at 8.15 Å", "energy_meV_per_magnetic_atom": -8.7}, {"order": "spins opposed in none of the Fe–Fe pairs at 4.90 Å, all at 5.23 Å, all at 5.49 Å and none at 8.15 Å", "energy_meV_per_magnetic_atom": -4.1}, {"order": "spins opposed in none of the Fe–Fe pairs at 4.90 Å, all at 5.23 Å, all at 5.49 Å and all at 8.15 Å", "energy_meV_per_magnetic_atom": -4.1}, {"order": "spins opposed in all of the Fe–Fe pairs at 4.90 Å, all at 5.23 Å, none at 5.49 Å and none at 8.15 Å", "energy_meV_per_magnetic_atom": -3.3}, {"order": "parallel spins", "energy_meV_per_magnetic_atom": 0}]}, "ground_state": {"method": "r²SCAN+U", "program": "dft", "energy_above_hull_meV_per_atom": 18}, "notes_on_the_results": {"notes": ["By their coarse meshes of k-points, the list's energies can be several meV off.", "Spins are opposed in half of the Fe–Fe pairs at 4.90 Å and in half at 5.23 Å. The spins form alternating (110) layers, 4.3 Å apart.", "This is the lowest state found from 11 collinear starts. The list's distances and energies, per Fe, are from rougher runs with fewer k-points, on the structure relaxed from parallel spins. With the full k-points, and relaxed only where that promised a gain, this state lies 9.5 meV per Fe below parallel spins. Relaxing this order promised next to no gain, so its structure is the one to which the parallel start relaxed. The list leaves out further states, from −3.3 up."]}}